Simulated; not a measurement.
{"formula": "SrCa2Pd9", "space_group": "R-3m", "property": "optical response and colour of a metal", "method": {"name": "r²SCAN", "program": "dft", "known_error": "In our tests on 21 metals, its reflectance near 633 nm missed the measured one by 4 percentage points in the median, but by 19 to 28 in copper, TiN and AuAl₂, and in an earlier test by 38 in VN."}, "notes": ["The spectrum is that of independent particles, without local fields or spin–orbit coupling. The free electrons' damping isn't calculated, but taken as 0.1 eV. The transitions between bands are smeared by 0.1 eV, and their lifetimes, which would smooth peaks and dips, are left out.", "A reflectance is a flat surface's at normal incidence, and the colour is that of its mirror reflection in daylight. They and ε are means over polarisations. The film is free-standing and has that mean ε, and the sunlight is AM1.5G. The sphere is far smaller than the wavelength, and a value for a range is a mean over photon energy.", "The lowest plasmon is taken as the first energy at which ε₁ rises through zero with an ε₂ under 2, or under 5 if that zero is sharp. The strongest peak of energy loss can lie far higher. Over 8 eV ε₁ often grazes zero, so the plasmon can be many eV wide, and another zero could have counted. Its energy hasn't been tested against measurement."], "structure": {"cell": {"a": 5.391, "c": 26.602}, "sites": [["Sr", "3a", 0, 0, 0], ["Ca", "6c", 0, 0, 0.1406], ["Pd", "3b", 0, 0, 0.5], ["Pd", "6c", 0, 0, 0.3327], ["Pd", "18h", 0.1655, 0.8345, 0.2483]], "relaxed_in": "r²SCAN", "starting_structure": "a calculated one from the Open Quantum Materials Database"}, "values": {"unscreened_plasma_energy_of_free_electrons_eV": 3.09, "least_unscreened_plasma_energy_over_polarisations_eV": 2.4, "polarisation_of_plasmon_and_onset": "across c", "lowest_plasmon_eV": 8.6, "interband_onset_eV": null, "reflectance_percent": {"450 nm": 52, "550 nm": 59, "633 nm": 61, "650 nm": 61}, "permittivity_at_633_nm": {"ε1": -7.1, "ε2": 21}, "interband_ε2": {"0.5 eV": 60, "0.75 eV": 42, "1 eV": 46, "1.25 eV": 35, "1.5 eV": 23, "2 eV": 19, "3 eV": 9.3, "5 eV": 5.0}, "plasmonic_quality_−ε1/ε2_at_633_nm": 0.35, "colour_CIELAB": {"L*": 81, "a*": 0, "b*": 7, "C*": 7}, "sunlight_absorbed_by_an_opaque_piece_percent": 39, "daylight_through_a_10_nm_film_percent": 27, "width_of_hyperbolic_range_eV": 0.0, "absorption_of_a_small_sphere_in_water_um2_per_um3": {"400 to 700 nm": 21, "700 to 1350 nm": 5.1}, "mean_interband_ε2_from_800_to_2500_nm": 39}, "ground_state": {"method": "r²SCAN", "program": "dft", "energy_above_hull_meV_per_atom": 0, "magnetic_order": "none"}, "notes_on_the_results": {"notes": ["The free electrons' plasma energy is 3.09 eV (3.4 across c and 2.4 along c). The plasmon is given for light polarised across c, where the crystal conducts best. That polarisation's ε₁ first rises through zero at 0.71 eV, but with an ε₂ of 44 that is too damped to count as a plasmon. The lowest zero that is sharp, or has little loss, is the plasmon at 8.60 eV.", "For light polarised across c, the ε₂ of the transitions between bands is already over 1 at 0.3 eV, the lowest energy that is looked at, so no onset is given. A clear window, in which it stays under 1 just above the plasmon, is looked for only where the plasmon lies under 5 eV.", "At 633 nm, depending on the polarisation, it reflects 60% across c and 64% along c, a contrast of 5 points by the unrounded values.", "The absorption of a small sphere of it in water has no strong, clear peak between 0.5 and 5 eV, but rises to 98 μm² per μm³ by 5 eV. The sphere's plasmon needs ε₁ near −3.5 and a small ε₂.", "From 0.82 eV to 1.21 eV, ε₁ is negative for one polarisation and positive for another, and that is the widest of several such stretches. But to count as hyperbolic it has to be larger in size than ε₂ in both, and no such range is 0.05 eV wide. Within that stretch it comes nearest at 1.04 eV, where ε is −16 + 43i across c and 18 + 49i along c."]}, "run_times": {"this_property": ["r²SCAN single point with independent-particle optics (12 atoms, 256 k-points, 223 bands, k·p interpolation between the k-points): 2.6 min on 4 vCPUs (AMD EPYC)."]}}